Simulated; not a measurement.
{"formula": "GaAlN2", "space_group": "P-4m2", "property": "self-trapping of a carrier as a small polaron", "of": {"carrier": "electron"}, "method": {"name": "r²SCAN supercell at one k-point, searched from several distortions in PBEsol, with the carrier's self-interaction avoided by taking its energy from an orbital of the distorted, neutral cell and its forces from a run with a twentieth of it", "program": "VASP 6.6.1, with our DFT code for the permittivities", "known_error": "In 34 cases in oxides and halides, of which only three were free holes, it agreed with measurement on whether a carrier traps itself."}, "notes": ["A starting distortion around a single atom was calculated for Ga, and for no other element.", "The remaining notes are on the crystal's structure and ground state.", "The gap in r²SCAN is typically 20 to 30% too narrow, by our tests."], "caution": "The crystal's structure or ground state is in some doubt; see the notes after the results.", "structure": {"cell": {"a": 3.139, "c": 4.423}, "sites": [["Ga", "1a", 0, 0, 0], ["Al", "1c", 0.5, 0.5, 0.5], ["N", "2g", 0, 0.5, 0.2609]], "relaxed_in": "r²SCAN", "starting_structure": "a calculated one from the Open Quantum Materials Database"}, "values": {"trapping_energy_eV": 0.0}, "ground_state": {"method": "r²SCAN", "program": "our DFT code", "energy_above_hull_meV_per_atom": 16, "magnetic_order": "none"}, "notes_on_the_results": {"notes": ["The supercell has 72 atoms, and its images lie 9.9 Å apart. In that cell, at one mean-value k-point, away from Γ, VASP relaxed two starting distortions with PBEsol, in which none bound the electron, and then the likeliest of them with r²SCAN. In r²SCAN, at that k-point, the undistorted cell's lowest empty orbital is 60% on N, 33% on Ga and 7% on Al, counting only what lies within spheres about the atoms, which would miss much of it if it is s-like.", "No self-trapped electron was found. From the likeliest starting structure it spread too far to count as localised in both functionals, even when the forces that it exerts on the atoms were artificially increased. So the trapping energy is given as 0. A large polaron, wider than the cell, isn't ruled out.", "The remaining notes are on the crystal's structure and ground state.", "Another structure of this formula, one from the Materials Project in space group P3m1, lies 8 meV per atom below the crystal."]}, "run_times": {"this_property": ["Our DFT code, r²SCAN single point (4 atoms, 192 k-points): 4 s on 4 vCPUs (Intel Xeon).", "Our DFT code, r²SCAN DFPT Γ-point phonons, permittivity and Born charges with their ground state (4 atoms, 192 k-points, further k-points of its own for the field's response): 11 s on 4 vCPUs (AMD EPYC).", "pydefect, finite-size charge corrections: 2 s on 4 vCPUs (AMD EPYC)."]}}